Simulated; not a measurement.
{"title": "GeCl₄ leaving (*Si)GeCl₃, with a neighbour's Cl, on Si(100)-(2×1), with one Cl on each dimer atom (after 2 Cl₂)", "sort": "elimination of a saturated product", "process": "chemical etching, by neutral molecules or atoms in a vacuum, with no ions, light or solvent", "equation": "(*Si)GeCl₃ + *Si–Cl → *Si–*Si + GeCl₄(g), where the two that stay were already bonded before the step", "notation": "A star marks an atom that is bound to the rest of the solid, a dot a dangling bond, and (g) one molecule or atom in the gas.", "surface": "Si(100)-(2×1), with one Cl on each dimer atom. Ge took the place of the reacting Si atom. The surface had already been through (*Si)₂(*SiCl)GeCl + Cl₂(g) → (*Si)₂GeCl₂ + *SiCl₂. Then came (*Si)₂GeCl₂ + Cl₂(g) → (*Si)GeCl₃ + *SiCl. Each earlier step gave the lowest such product that a search found, whatever its barrier.", "series": [{"series": "A surface atom takes a neighbour's end group (the surface: Si(100)-(2×1), with one Cl on each dimer atom; the site: 1; the atom's end groups: Cl₃; the atom's bonds to the solid: 1; the earlier steps: 2 × Cl₂; the group that moves: Cl)", "what_changes": "the reacting element", "here": "Ge"}, {"series": "A surface atom takes a neighbour's end group (the surface: Si(100)-(2×1), with one X on each dimer atom; the site: 1; the atom's end groups: X₃; the atom's bonds to the solid: 1; the earlier steps: 2 × X₂; the reacting element: Ge; the group that moves: X)", "what_changes": "the halogen X", "here": "Cl"}], "method": {"slab": "The slab was cut from the bulk crystal, with 7 atomic layers and an H-capped back. The lowest 2 layers and their H are held. For this record DFT relaxed all but the 32 held atoms of the slab's 84 (GeSi₅₅H₁₆Cl₁₂), in a periodic cell of 10.87 by 10.87 Å at 90° (1.18 nm²) that is 27.5 Å high.", "dft": "Plane-wave PAW DFT, with a cutoff of 510 eV (around which the plane waves fade out), a 2×2 mesh of k-points shifted from Γ by 0.5 and 0.5 of a step, Gaussian smearing of 0.01 eV and a dipole correction. Each gas is one molecule in a box, at the same cutoff. Structures were converged on r²SCAN+rVV10's own forces, to 0.03 eV/Å unless a doubt says otherwise, by our optimiser, in which a learned potential only chooses the next point. Each energy is then a single point with a search for lower electronic states, magnetic ones included. The values in HSE06-D3(BJ), rev-vdW-DF2 and RPBE are such single points on r²SCAN+rVV10's structures, and not those methods' own minima or saddles. RPBE has no dispersion term, so can put a state that dispersion binds, as it does a large adsorbed molecule, far too high.", "search": "Paths were searched with the potential PET-MAD (PET-MAD-S 1.6, learned from r²SCAN without spin), with D3(BJ) added. From 3 choices of reacting atoms it relaxed 97 poses with the bonds half made, tried to climb from 3 of them to saddles, and drove the bonds from 10 other starts, and found 13 paths, repeats included. 7 of the lowest paths were then tried in DFT. The record gives the lowest, preferring those without side reactions. Each saddle has a negative curvature in DFT, and was followed down on both sides. A lower path, or another reaction altogether, may exist. Beside those counts, a second search from 23 new starts, with another learned potential, offered DFT two further paths. The path that is given came from it. The lowest product was also sought by a second search, from new starts.", "clusters": "A value “on a cluster” is the slab's in HSE06-D3(BJ), plus the named method's less HSE06-D3(BJ)'s on H12Cl4GeSi7, which is cut from each structure around the reacting atoms, with H on its 12 cut bonds. A gas is its own cluster. Those runs are the DFT code's, all-electron and scalar-relativistic, with the functionals in x2c-TZVPPall with added diffuse functions, and with no counterpoise correction. Whatever the cluster leaves out, such as most of a molecule's binding by dispersion, stays the hybrid's. The lowest product has a cluster of its own, around its reacting atoms and any other changed bonds, which is cut from the surface before the step too. No test of that cut is given.", "zero_point_terms": "They are harmonic, from the vibrations of 11 atoms at and around the reacting bonds, with all the others held."}, "known_errors": ["Against seven measured activation energies of eliminations from silanes, halodisilanes and germanes in the gas, r²SCAN+rVV10 with zero-point terms was off by 0.18 eV on average (8%), and missed our mark on the changes between like reactions (0.28 eV off, or about 100% of their mean size). On those molecules ωB97M-V (7%) and CCSD(T) (5%) met our marks. Taking SiF₂, SiCl₂, GeCl₂ or GeBr₂ out of a whole dimer on a perfect (100) terrace needed about twice the energy that their measured desorption temperatures imply (2.1 eV or 93% more, for an assumed prefactor of 10¹⁴ per second), which missed our mark, so a real face probably loses them by another route.", "In a random 44 steps with a whole barrier, a harder search from another seed moved that by a mean 0.04 eV (3%), and lowered no highest saddle by over 0.05 eV, but in two it found only a barrier 0.3 or 0.5 eV (5 or 48%) higher. Of eight with a partial or stray path, it lowered one by 1.05 eV (75% of those barriers' mean). Of 11 with no barrier, it gave a saddle in one. ", "Energies are electronic ones, extrapolated to no smearing, with no zero-point, thermal or entropy terms and no spin–orbit coupling. They hold for this slab and coverage, and the slab's size wasn't varied for this case.", "A surface that earlier steps prepared may not be in its lowest form. ", "The earlier steps leave the group in a pit, where its neighbours' new atoms can press on it, and its leaving relieves that strain. "], "doubts": ["Some of these results are doubtful; see the notes after them."], "reacting_bonds": {"mechanism_searched": "The reacting Ge atom takes Cl from a nearby atom, and leaves. The two atoms that lose a bond are free to join.", "site_and_mechanism": "from a nearby atom", "bonds_to_form": ["Ge49–Cl74"], "bonds_to_break": ["Si50–Cl74", "Ge49–Si41"], "pairs_that_the_search_drew_together": ["Si50–Si41"]}, "outcome": "Two saddles were found on the path.", "values": [{"quantity": "barrier", "definition": "The energy of saddle 2 less that of intermediate 1. It's the path's largest rise from a minimum to a later saddle.", "eV": {"r²SCAN+rVV10": 0.39, "HSE06-D3(BJ)": 0.48, "rev-vdW-DF2": 0.16, "RPBE": 0.04, "ωB97M-V on a cluster": null}, "agreement": "The slab's 3 methods with dispersion span 0.32 eV, or 82% of r²SCAN+rVV10's value.", "zero_point_term_to_add_eV": {"r²SCAN+rVV10": -0.02}}, {"quantity": "reverse barrier", "definition": "The energy of saddle 1 less that of intermediate 1. It's the largest such rise on the way back from the path's end. Each method takes its own largest such value, among the sound states that it calculated, so in HSE06-D3(BJ) it's from the path's end to saddle 2; and in rev-vdW-DF2 and RPBE it's from the path's end to saddle 1.", "eV": {"r²SCAN+rVV10": 0.44, "HSE06-D3(BJ)": 0.53, "rev-vdW-DF2": 0.45, "RPBE": 1.75, "ωB97M-V on a cluster": null}, "agreement": "The slab's 3 methods with dispersion span 0.09 eV, or 20% of r²SCAN+rVV10's value.", "zero_point_term_to_add_eV": {"r²SCAN+rVV10": 0.02}}, {"quantity": "largest rise", "definition": "Each method's own largest rise from one state to a later one, between the reactants and the products, among the states that it calculated. In r²SCAN+rVV10 it's from intermediate 1 to saddle 2.", "eV": {"r²SCAN+rVV10": 0.39, "HSE06-D3(BJ)": 0.48, "rev-vdW-DF2": 0.35, "RPBE": 0.04, "ωB97M-V on a cluster": null}, "agreement": "The slab's 3 methods with dispersion span 0.13 eV, or 33% of r²SCAN+rVV10's value.", "zero_point_term_to_add_eV": {"r²SCAN+rVV10": -0.02}}, {"quantity": "reaction energy", "definition": "The energy of the products apart less that of the surface before the step. It's negative where the step releases energy. The surface after is the lowest of 2 relaxed forms.", "eV": {"r²SCAN+rVV10": 0.05, "HSE06-D3(BJ)": 0.2, "rev-vdW-DF2": -0.03, "RPBE": -2.16, "ωB97M-V on a cluster": 0.17}, "agreement": "The slab's 3 methods with dispersion lie on both sides of zero, and span 0.23 eV. RPBE, without dispersion, has the opposite sign to r²SCAN+rVV10.", "zero_point_term_to_add_eV": {"r²SCAN+rVV10": -0.04}}, {"quantity": "reaction energy to the lowest product found", "definition": "The energy with the Cl taken from Si48 in place of Si50, to the lowest product of a separate search over sites and conformers, which a learned potential proposed and DFT relaxed. No path to that product was calculated. This case's series take this value. Its route or site: from a nearby atom. In it Si41 is bonded to Si37, Si34 and Si50; Si48 is bonded to Si36, Si33 and Si56.", "eV": {"r²SCAN+rVV10": -0.23, "HSE06-D3(BJ)": -0.05, "rev-vdW-DF2": -0.32, "RPBE": -2.71, "ωB97M-V on a cluster": 0.07}, "agreement": "The slab's 3 methods with dispersion agree on the sign, and span 0.27 eV, or 117% of r²SCAN+rVV10's value. RPBE, without dispersion, has the same sign as r²SCAN+rVV10. ωB97M-V on a cluster has the opposite sign to r²SCAN+rVV10."}, {"quantity": "reaction energy before anything leaves", "definition": "The energy of the path's end less that of the surface before the step.", "eV": {"r²SCAN+rVV10": -0.31, "HSE06-D3(BJ)": -0.27, "rev-vdW-DF2": -0.37, "RPBE": -1.94, "ωB97M-V on a cluster": -0.23}, "agreement": "The slab's 3 methods with dispersion agree on the sign, and span 0.10 eV, or 32% of r²SCAN+rVV10's value. RPBE, without dispersion, has the same sign as r²SCAN+rVV10.", "zero_point_term_to_add_eV": {"r²SCAN+rVV10": -0.03}}, {"quantity": "desorption energy of what leaves", "definition": "The energy of the products apart less that of the path's end. It includes the surface's relaxation afterwards, and no barrier to it was searched for. In r²SCAN+rVV10 its surface after the step lies 0.28 eV above the lowest product found, so a better way to the gas may need up to that much less.", "eV": {"r²SCAN+rVV10": 0.36, "HSE06-D3(BJ)": 0.47, "rev-vdW-DF2": 0.35, "RPBE": -0.23, "ωB97M-V on a cluster": 0.4}, "agreement": "The slab's 3 methods with dispersion agree on the sign, and span 0.12 eV, or 33% of r²SCAN+rVV10's value. RPBE, without dispersion, has the opposite sign to r²SCAN+rVV10.", "zero_point_term_to_add_eV": {"r²SCAN+rVV10": -0.01}}], "rate_constants": {"about": "log₁₀ of rates in s⁻¹ over one saddle at one site, by harmonic transition-state theory. Each takes its method's energies, and r²SCAN+rVV10's quantum vibrations of the atoms that the zero-point terms cover, with those under 50 cm⁻¹ raised to that. The spread is that of the methods with dispersion. It isn't the whole error, since tunnelling, other paths, anharmonic motion and the other atoms' entropy are left out. None is given where a barrier is too low for the theory, or from a molecule that the method binds by under 3kT. They haven't been checked against measurements, and aren't rates of growth or etching.", "tables": [{"of": "From intermediate 1 over saddle 2.", "rates": [{"celsius": 25, "log10_per_second": {"r²SCAN+rVV10": 6.3, "HSE06-D3(BJ)": 4.8, "rev-vdW-DF2": 10.2, "RPBE": null}, "spread_in_decades": 5.4}, {"celsius": 250, "log10_per_second": {"r²SCAN+rVV10": 9.0, "HSE06-D3(BJ)": 8.2, "rev-vdW-DF2": 11.3, "RPBE": null}, "spread_in_decades": 3.1}, {"celsius": 600, "log10_per_second": {"r²SCAN+rVV10": 10.5, "HSE06-D3(BJ)": 10.0, "rev-vdW-DF2": 11.9, "RPBE": null}, "spread_in_decades": 1.9}]}, {"of": "Backwards from intermediate 1 over saddle 1. In HSE06-D3(BJ) and rev-vdW-DF2 another of the path's rises is larger, so there the step can be slower than this.", "rates": [{"celsius": 25, "log10_per_second": {"r²SCAN+rVV10": 3.2, "HSE06-D3(BJ)": 4.5, "rev-vdW-DF2": 4.5, "RPBE": null}, "spread_in_decades": 1.3}, {"celsius": 250, "log10_per_second": {"r²SCAN+rVV10": 6.4, "HSE06-D3(BJ)": 7.1, "rev-vdW-DF2": 7.1, "RPBE": null}, "spread_in_decades": 0.7}, {"celsius": 600, "log10_per_second": {"r²SCAN+rVV10": 8.1, "HSE06-D3(BJ)": 8.5, "rev-vdW-DF2": 8.5, "RPBE": null}, "spread_in_decades": 0.4}]}]}, "notes": ["HSE06-D3(BJ)'s values, and those on a cluster that build on them, are less sure, since the program warned of saddle 1, the path's end and the surface after the step (dispersion reference change).", "D3's coefficients for Si switch near these structures, by a step of about 0.05 eV for each such atom, so HSE06-D3(BJ)'s values, and any that build on them, are less sure.", "ωB97M-V on a cluster gave no energy for intermediate 1 and saddle 2. A closed shell or a doublet on the cluster can't stand for the slab's spin."], "states": {"about": "All of these are r²SCAN+rVV10's, unless a key names another method. An atom's number is its place in the cell, and a bonded neighbour is any atom within about 1.3 times the sum of the covalent radii, which at a saddle can be a mere contact. Energies count from the surface before the step, with any arriving gas far away. An imaginary wavenumber is from DFT's curvature along a direction that the optimiser's model gave, so its size is a lower limit. Bader's charges are left out where their basins were doubtful, and on a slab with covalent bonds between like atoms, where their signs can mislead. Löwdin's are on another scale, and are too positive by the electrons that their orbitals miss, as their mean shows. Atoms' moments are Hirshfeld's. A slab's gap and edges are those of the whole thin slab at its k-points, surface states and underside included, so they aren't the material's own. Those points omit Γ, so they can overstate even the slab's gap, and serve only to compare states. Where a molecule has no bound empty level, its LUMO is a state of its box. The dipole is the whole cell's, and is positive where its positive end is on top.", "in_order": [{"state": "the surface before the step", "is": "a minimum", "energy_eV": 0.0, "lengths_Å": {"Ge49–Cl74": 3.67, "Si50–Cl74": 2.06, "Ge49–Si41": 2.54, "Si50–Si41": 2.38}, "bonded_neighbours_Å": {"Si41": "Si50 2.38, Si37 2.41, Si34 2.45, Ge49 2.54", "Ge49": "Cl73 2.17, Cl83 2.18, Cl81 2.18, Si41 2.54", "Si50": "Cl74 2.06, Si42 2.31, Si41 2.38, Si53 2.41", "Cl74": "Si50 2.06"}, "loewdin_charges_e": {"Si41": 0.07, "Ge49": 0.7, "Si50": 0.36, "Cl74": -0.18, "mean of all atoms": 0.04}, "gap_eV": {"r²SCAN+rVV10": 1.6, "HSE06-D3(BJ)": 2.07}, "band_edges_from_the_vacuum_eV": {"r²SCAN+rVV10": {"highest_filled": -6.54, "lowest_empty": -4.94}, "HSE06-D3(BJ)": {"highest_filled": -6.86, "lowest_empty": -4.79}}, "dipole_e_Å": -0.86}, {"state": "the path's start", "is": "a minimum", "energy_eV": 0.0, "lengths_Å": {"Ge49–Cl74": 3.67, "Si50–Cl74": 2.06, "Ge49–Si41": 2.54, "Si50–Si41": 2.38}}, {"state": "saddle 1", "is": "a saddle", "energy_eV": 0.12, "lengths_Å": {"Ge49–Cl74": 3.43, "Si50–Cl74": 2.05, "Ge49–Si41": 2.79, "Si50–Si41": 2.35}, "angles_deg": {"Si50–Cl74–Ge49": 74, "Si41–Ge49–Cl74": 74}, "imaginary_wavenumber_per_cm": 33, "bonded_neighbours_Å": {"Si41": "Si50 2.35, Si34 2.47, Si37 2.48, Ge49 2.79", "Ge49": "Cl73 2.16, Cl83 2.18, Cl81 2.18, Si41 2.79", "Si50": "Cl74 2.05, Si42 2.31, Si41 2.35, Si53 2.41", "Cl74": "Si50 2.05"}, "loewdin_charges_e": {"Si41": 0.08, "Ge49": 0.68, "Si50": 0.35, "Cl74": -0.17, "mean of all atoms": 0.04}, "gap_eV": {"r²SCAN+rVV10": 1.43, "HSE06-D3(BJ)": 1.9}, "dipole_e_Å": -0.95}, {"state": "intermediate 1", "is": "a minimum", "energy_eV": -0.31, "lengths_Å": {"Ge49–Cl74": 3.34, "Si50–Cl74": 2.07, "Ge49–Si41": 5.13, "Si50–Si41": 2.32}, "bonded_neighbours_Å": {"Si41": "Si37 2.32, Si50 2.32, Si34 2.34", "Ge49": "Cl81 2.16, Cl73 2.16, Cl83 2.16", "Si50": "Cl74 2.07, Si41 2.32, Si42 2.34, Si53 2.41", "Cl74": "Si50 2.07"}, "loewdin_charges_e": {"Si41": 0.02, "Ge49": 0.74, "Si50": 0.37, "Cl74": -0.18, "mean of all atoms": 0.04}, "moments_muB": {"cell": 0.0, "Si41": 0.49, "Ge49": -0.48, "Cl83": -0.16, "Cl73": -0.14}, "gap_eV": {"r²SCAN+rVV10": 0.68, "HSE06-D3(BJ)": 1.14}, "dipole_e_Å": -0.9}, {"state": "saddle 2", "is": "a saddle", "energy_eV": 0.08, "lengths_Å": {"Ge49–Cl74": 2.41, "Si50–Cl74": 2.37, "Ge49–Si41": 5.72, "Si50–Si41": 2.27}, "angles_deg": {"Si50–Cl74–Ge49": 164, "Si41–Ge49–Cl74": 29}, "imaginary_wavenumber_per_cm": 208, "bonded_neighbours_Å": {"Si41": "Si50 2.27, Si37 2.30, Si34 2.33", "Ge49": "Cl81 2.14, Cl73 2.15, Cl83 2.15, Cl74 2.41", "Si50": "Si41 2.27, Si42 2.34, Si53 2.40, Cl74 2.37", "Cl74": "Si50 2.37, Ge49 2.41"}, "loewdin_charges_e": {"Si41": 0.09, "Ge49": 0.87, "Si50": 0.16, "Cl74": -0.19, "mean of all atoms": 0.04}, "moments_muB": {"cell": 0.0, "Si41": 0.29, "Ge49": -0.16}, "gap_eV": {"r²SCAN+rVV10": 0.75, "HSE06-D3(BJ)": 1.05}, "dipole_e_Å": -0.85}, {"state": "the path's end", "is": "a minimum", "energy_eV": -0.31, "lengths_Å": {"Ge49–Cl74": 2.13, "Si50–Cl74": 3.39, "Ge49–Si41": 6.28, "Si50–Si41": 2.28}, "bonded_neighbours_Å": {"Si41": "Si50 2.28, Si37 2.31, Si34 2.35", "Ge49": "Cl81 2.12, Cl73 2.12, Cl83 2.12, Cl74 2.13", "Si50": "Si41 2.28, Si42 2.38, Si53 2.42", "Cl74": "Ge49 2.13"}, "loewdin_charges_e": {"Si41": 0.21, "Ge49": 1.03, "Si50": -0.08, "Cl74": -0.19, "mean of all atoms": 0.04}, "gap_eV": {"r²SCAN+rVV10": 1.23, "HSE06-D3(BJ)": 1.6}, "dipole_e_Å": -0.68}, {"state": "the surface after the step", "is": "a minimum", "lengths_Å": {"Si50–Si41": 2.29}, "bonded_neighbours_Å": {"Si41": "Si50 2.29, Si37 2.31, Si34 2.35", "Si50": "Si41 2.29, Si42 2.39, Si53 2.43"}, "loewdin_charges_e": {"Si41": 0.21, "Si50": -0.08, "mean of all atoms": 0.04}, "gap_eV": {"r²SCAN+rVV10": 1.26, "HSE06-D3(BJ)": 1.64}, "band_edges_from_the_vacuum_eV": {"r²SCAN+rVV10": {"highest_filled": -6.1, "lowest_empty": -4.84}, "HSE06-D3(BJ)": {"highest_filled": -6.36, "lowest_empty": -4.72}}, "dipole_e_Å": -0.67}, {"state": "the leaving gas", "is": "a molecule of GeCl₄", "lengths_Å": {"Ge49–Cl74": 2.11}, "bonded_neighbours_Å": {"Ge49": "Cl83 2.11, Cl73 2.11, Cl74 2.11, Cl81 2.12", "Cl74": "Ge49 2.11"}, "loewdin_charges_e": {"Ge49": 1.06, "Cl74": -0.19, "mean of all atoms": 0.06}, "homo_lumo_gap_eV": {"r²SCAN+rVV10": 5.29, "HSE06-D3(BJ)": 6.33}}]}, "structures": {"about": "Positions in Å of the reacting groups and the atoms that hold them, with the vacuum along +z. The minima and saddles are r²SCAN+rVV10's. The slab is periodic in its plane, so two bonded atoms may be printed a cell apart.", "the path's start": "Si34 2.78 8.10 12.62; Si37 5.39 5.46 12.44; Si41 4.29 6.85 14.09; Si42 6.97 9.51 13.68; Ge49 3.64 6.31 16.48; Si50 6.28 7.76 15.02; Si53 7.81 5.90 14.93; Cl73 3.22 8.42 16.80; Cl74 6.44 8.65 16.87; Cl81 5.47 5.68 17.48; Cl83 2.24 5.54 17.96", "saddle 1": "Si34 2.80 8.11 12.61; Si37 5.34 5.49 12.53; Si41 4.25 6.93 14.22; Si42 7.00 9.52 13.68; Ge49 3.68 6.48 16.91; Si50 6.29 7.77 15.02; Si53 7.82 5.91 14.95; Cl73 3.38 8.30 18.04; Cl74 6.34 8.64 16.88; Cl81 5.49 5.59 17.74; Cl83 2.13 5.34 17.93", "saddle 2": "Si34 2.73 8.19 12.41; Si37 5.43 5.37 12.25; Si41 4.35 6.94 13.53; Si42 6.88 9.46 13.83; Ge49 3.90 7.36 19.21; Si50 5.96 7.63 14.96; Si53 7.65 5.93 14.94; Cl73 2.86 9.07 20.01; Cl74 5.05 7.80 17.14; Cl81 5.27 6.60 20.67; Cl83 2.45 5.83 18.77", "the path's end": "Si34 2.76 8.19 12.42; Si37 5.41 5.36 12.27; Si41 4.49 7.06 13.53; Si42 6.85 9.40 13.81; Ge49 2.68 6.79 19.54; Si50 5.92 7.71 15.19; Si53 7.61 5.99 14.95; Cl73 1.52 8.45 20.17; Cl74 3.90 7.35 17.89; Cl81 3.91 6.13 21.13; Cl83 1.40 5.21 18.93"}, "notes_on_the_results": {"doubts": ["The layer is crowded, with a Cl of the reacting atom 3.00 Å from another atom's, and the energies include that strain or its relief."]}, "run_times": ["r²SCAN+rVV10 relaxation, with the learned potential PET-MAD choosing the steps, 10 runs (79 to 84 atoms): 43 to 166 s each on 16 vCPUs (AMD EPYC, Intel Xeon).", "r²SCAN+rVV10 single point, with a search for lower electronic states, 17 runs (79 to 84 atoms): 72 to 414 s each on 16 vCPUs (AMD EPYC, Intel Xeon).", "search for the lowest product with the learned potential PET-MAD and D3(BJ), 3 runs (82 to 84 atoms): 106 to 344 s each on 16 vCPUs (AMD EPYC, Intel Xeon).", "r²SCAN+rVV10 relaxation of a molecule in the DFT code, with the learned potential PET-MAD choosing the steps, 3 runs (2 to 5 atoms): 10 to 32 s each on 8 vCPUs (AMD EPYC).", "r²SCAN+rVV10 single point of a molecule in the DFT code, with a search for lower electronic states, 3 runs (2 to 5 atoms): 13 to 35 s each on 8 vCPUs (AMD EPYC).", "relaxations with the learned potential PET-MAD and D3(BJ) (84 atoms): 343 s on 8 vCPUs (AMD EPYC).", "search for the step's paths with the learned potential PET-MAD and D3(BJ) (84 atoms): 1,445 s on 16 vCPUs (AMD EPYC).", "starts for a second search with the learned potential PET-MAD and D3(BJ) (84 atoms): 392 s on 8 vCPUs (AMD EPYC).", "searches for saddles and their ends with a learned potential, and not DFT (84 atoms): 105 s on one shared H100.", "single points on a second search's paths with the learned potential PET-MAD and D3(BJ) (84 atoms): 138 s on 4 vCPUs (AMD EPYC).", "r²SCAN+rVV10 search for saddles and their ends in the DFT code, with the learned potential PET-MAD choosing the steps (84 atoms): 9,341 s on 16 vCPUs (Intel Xeon).", "first guesses at the step's saddles with the learned potential PET-MAD and D3(BJ) (84 atoms): 245 s on 16 vCPUs (AMD EPYC).", "relaxations with a learned potential, and not DFT (79 atoms): 7 s on one shared H100.", "checks of the proposed structures with the learned potential PET-MAD and D3(BJ) (84 atoms): 31 s on 8 vCPUs (AMD EPYC).", "rev-vdW-DF2 single point, with a search for lower electronic states, 2 runs (79 to 84 atoms): 52 to 63 s each on 16 vCPUs (AMD EPYC).", "RPBE single point, with a search for lower electronic states, 2 runs (79 to 84 atoms): 45 to 57 s each on 16 vCPUs (AMD EPYC, Intel Xeon).", "HSE06-D3(BJ) single point, with a search for lower electronic states, 2 runs (79 to 84 atoms): 13 to 17 s each on one H200.", "rev-vdW-DF2 single point of a molecule in the DFT code, with a search for lower electronic states (5 atoms): 12 s on 8 vCPUs (AMD EPYC).", "RPBE single point of a molecule in the DFT code, with a search for lower electronic states (5 atoms): 7 s on 8 vCPUs (AMD EPYC).", "HSE06-D3(BJ) single point of a molecule in the DFT code, with a search for lower electronic states (5 atoms): 16 s on 8 vCPUs (AMD EPYC).", "rev-vdW-DF2 single points on 5 structures in the DFT code, with a search for lower electronic states (84 atoms): 274 s on 16 vCPUs (AMD EPYC).", "RPBE single points on 5 structures in the DFT code, with a search for lower electronic states (84 atoms): 295 s on 16 vCPUs (AMD EPYC).", "HSE06-D3(BJ) single points on 5 structures in the DFT code, with a search for lower electronic states (84 atoms): 71 s on one H200.", "r²SCAN+rVV10 force constants by finite differences in the DFT code, 6 runs (79 to 84 atoms): 339 to 2,517 s each on 16 vCPUs (AMD EPYC, Intel Xeon).", "r²SCAN+rVV10 force constants by finite differences in the DFT code (5 atoms): 77 s on 8 vCPUs (AMD EPYC).", "single points of a molecule or a capped cluster in HSE06-D3(BJ), ωB97M-V, r²SCAN+rVV10, in a triple-zeta basis, in the DFT code, 6 runs (5 to 29 atoms): 8 to 77 s each on 8 vCPUs (AMD EPYC, Intel Xeon).", "single points of a molecule or a capped cluster in HSE06-D3(BJ), ωB97M-V, r²SCAN+rVV10, in a triple-zeta basis, in the DFT code (34 atoms): 51 s on 16 vCPUs (AMD EPYC)."]}